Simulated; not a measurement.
{"formula": "HfTiZn2In", "space_group": "Amm2", "property": "barrier to an atom's migration", "of": {"atom": "Zn", "mechanism": "vacancy", "path": "the easiest"}, "method": {"name": "r²SCAN in a supercell, on paths from nudged elastic bands in the learned potential PET-MAD", "program": "The DFT code, with UPET 0.3.1 and ASE 3.30 for the paths", "known_error": "For vacancies in eight pure metals in our tests, plain r²SCAN missed measured barriers by 0.12 eV on average."}, "notes": ["The barrier is the least energy, above the lowest form of one isolated vacancy, at which the hops that were found join into an endless path. The energy to make the vacancy, its binding to other defects, and zero-point motion are left out.", "The supercell has 45 atoms and repeats every 9.2 Å, with the crystal's lattice held. The vacancy is neutral, since the crystal is a metal.", "The potential's own figures and the size corrections come from structures that the learned potential PET-MAD relaxed and DFT didn't. The potential was trained on r²SCAN.", "Only hops between Zn's own sites were tried, though in an alloy a path through another element's may be lower.", "Each energy has its own size correction, for the strain between the defect and its periodic copies, which the potential finds in a cell of 270 atoms.", "An element's sites are numbered in the order in which the structure lists them.", "The search follows a limited number of forms and hops, and can miss a lower path.", "Fixed settings of the search for hops, unless a run says otherwise: BFGS relaxes the defect's forms to 0.015 eV/Å or for 150 steps, whichever comes first. Each hop is first relaxed halfway along, in up to 5 of the roomiest ways past the atoms in between. Only hops that may bear on a barrier, and a few more, get a band, by one of those ways. Another way gets one only if its middle lies below that band's top, so a lower way can be missed. A band starts with 5 to 9 images between its ends, and has springs of 1 eV/Å² and the improved tangent. FIRE moves it to 0.3 eV/Å or for 25 steps, and then, with its top image climbing and looser limits for the others, to 0.04 eV/Å or for 80 steps. A band that passes a resting place is split there. A top image that hasn't settled is then moved on its own, by BFGS. A hop is given up if its ends relax to other places, if over 0.12 eV/Å is left on its top image, or if an atom jumps over 2.2 Å between images. In a larger cell BFGS relaxes each form and saddle to 0.01 eV/Å or for 110 steps, with a saddle kept from moving along its unstable mode, or along its band if none is found. It counts as lost there if its fastest atom's distance to one of its 4 nearest neighbours changes by over 0.3 Å. Any band still running 120 minutes into the search is stopped, and so is any relaxation at 180 minutes.", "Fixed settings of the denser bands in PET-MAD: up to 12 hops that still have no saddle, and may decide the easiest path or the barrier that was asked for, get such bands from two starts, and keep the lower. Those have 7 to 35 images between their ends, whatever number the run has set, and springs of 5 eV/Å². FIRE moves them whole for up to 250 steps, and only then do their top images climb, by BFGS. They are given up 220 minutes into the search, and in this potential the search's other two limits on time are 180 minutes longer than usual.", "Fixed settings of DFT's correction of a hop: it takes up to 10 quasi-Newton steps, which start from the potential's force constants and move no atom over 0.2 Å. They end once the next is predicted to change the energy by under 0.02 eV, or 0.06 after the last that is allowed, and that change is added. A saddle whose first forces reach 0.15 eV/Å (rms) is also tested by a step off it, if any step is left.", "The values leave out spin–orbit coupling."], "structure": {"cell": {"a": 3.079, "b": 4.237, "c": 13.39}, "sites": [["Hf", "2a", 0, 0, 0], ["Ti", "2a", 0, 0, 0.2414], ["Zn", "2b", 0.5, 0, 0.4143], ["Zn", "2b", 0.5, 0, 0.8206], ["In", "2b", 0.5, 0, 0.6233]], "relaxed_in": "r²SCAN", "starting_structure": "a calculated one from the Open Quantum Materials Database"}, "values": {"barrier_eV": 0.71, "path_crosses_the_crystal": "along b", "hops_calculated_in_DFT": [{"between": "Zn2 and Zn1", "length_Å": 2.46, "direction": "in the bc plane", "saddle_above_the_lowest_form_eV": 0.71}], "energy_above_the_lowest_form_eV": {"Zn2": 0.0, "Zn1": 0.05}, "neighbours_of_the_moving_atom": {"at_the_limiting_saddle": "2 Ti at 2.60 Å and 2 Hf at 2.72 Å", "nearest_other_atom_there": "Zn at 3.02 Å", "nearest_Ti_there_had_they_not_moved": "2.44 Å", "nearest_Ti_when_it_is_on_its_lattice_site": "2 at 2.78 Å"}, "size_correction_in_the_barrier_eV": -0.04, "by_the_learned_potential_alone": {"barrier_eV": 0.69, "energies_along_the_limiting_hop_without_size_correction_eV": [0.0, 0.19, 0.55, 0.73, 0.54, 0.18, 0.0], "limiting_hop_bows_by_Å": 0.0}}, "ground_state": {"method": "r²SCAN", "program": "dft", "energy_above_hull_meV_per_atom": 33, "magnetic_order": "none"}, "notes_on_the_results": {"notes": ["As the potential relaxes it, without DFT, the vacancy is lowest at Zn2. It is as low at Zn1.", "On the potential's vacancy and saddle, r²SCAN found forces of 0.08 eV/Å (rms). Relaxing them in r²SCAN moved atoms by up to 0.07 Å. That took 1 step for the vacancy and 1 step for the saddle.", "Of 8 candidate hops, the potential has a finished band for 4. With no correction for the cell's size, it has the limiting hop's top at 0.73 eV. The lowest hops that this calculation left to the potential are one from Zn2 to Zn2, of 3.08 Å along a, with its top at 1.19 eV; one from Zn1 to Zn1, of 3.08 Å along a, at 1.40 eV; one from Zn2 to Zn1, of 5.44 Å along c, at 4.67 eV. Those with no finished band include one from Zn2 to Zn1, of 6.25 Å in the ac plane, whose roughly relaxed middle lies at 1.07 eV.", "No barrier is given for all three directions, since the lowest path that was found between Zn's own sites needs a hop of 6.25 Å, while In's lie 2.64 Å from them, so that a cycle of jumps through those, which isn't tried, may be lower.", "In the supercell the potential has 0.73 eV for the saddle that limits its own easiest path, and on the same structures, with no atom moved, a second potential, PET-OMat, has 0.66 eV."]}, "run_times": {"this_property": ["The learned potential PET-MAD, relaxations and nudged elastic bands for a vacancy's hops, then single points of the smaller cell in PET-OMat (44 atoms, at least 4 paths, minima and saddles relaxed again with 269 atoms): 36 min on 16 vCPUs (AMD EPYC).", "The learned potential PET-MAD, finite-difference Hessian to precondition DFT's steps, 3 runs (44 atoms): 35 to 38 s each on 4 vCPUs (AMD EPYC), summing to 1.9 min.", "r²SCAN single point, 6 runs (44 atoms, 105 k-points): 39 s to 2.3 min each on 16 vCPUs (AMD EPYC), summing to 6.1 min.", "Together these used 11 vCPU-hours."]}}